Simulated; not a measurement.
{"formula": "La2SbTe", "space_group": "Pmmn", "property": "orbital make-up of the electronic states", "method": {"name": "r²SCAN+rVV10, with Löwdin's projections of the states", "program": "our DFT code", "known_error": "In our tests on 61 crystals, our DFT code and VASP agreed within 0.05 eV on a centre and 1 point on a share nine times in ten, but another choice of orbitals often changes a share by 10 to 60% of itself, and typically moves a centre by 0.1 eV, or by 0.3 for an early metal's d and 0.7 for a metal's p."}, "notes": ["Our DFT code projects the states on free atoms' orbitals, made orthogonal by Löwdin's method, and our own script averages over energy, so counts and shares are approximate.", "A shell's centre is the mean energy of the middle 80% of its filled states, over all its element's atoms, and its marks are the means around their 10% and 90% points. Its count includes its share of the bonds, so a formally empty shell has one too.", "Energies are from the Fermi level, and states are counted down to −12 eV, or −17 for La 5d, Sb 5s, Sb 5p, Te 5s and Te 5p. A shell may have gaps between its marks, so its centre is a mean and needn't be a level. Weight in a distant band can pull a mark far out, and the centre too.", "Densities of states are of both spins, and are converged to about 5%, except beside narrow peaks and in dips. Those at the Fermi level are averaged over about 0.1 eV, so beside a steep edge they take in its tail.", "The rest of the states lies in shells that aren't named, such as most elements' outer s, or in no orbital, as between the atoms. Most metals' empty p shells aren't projected on, so their neighbours' counts and shares take in part of that weight.", "The d shell of La is wide enough to take in part of the neighbours' states, so its weight in the filled states and at the Fermi level can be too high.", "The f shell of La is empty in the free atom, so its count is mixed in from other states, and its weight in the filled states and at the Fermi level depends much on the projection.", "These states are calculated without spin–orbit coupling, which would split Sb 5p and Te 5p."], "structure": {"origin_choice": 2, "cell": {"a": 4.595, "b": 6.493, "c": 9.192}, "sites": [["La", "2a", 0.25, 0.25, 0.1184], ["La", "2a", 0.25, 0.25, 0.6318], ["Sb", "2b", 0.25, 0.75, 0.1269], ["Te", "2b", 0.25, 0.75, 0.624]], "relaxed_in": "r²SCAN+rVV10", "starting_structure": "a calculated one from the Alexandria database"}, "values": {"filled_shells": {"La 5d": {"electrons_per_atom": 2.1, "centre_eV": null, "lower_mark_eV": null, "upper_mark_eV": -0.4}, "La 4f": {"electrons_per_atom": 0.2, "centre_eV": -2.03, "lower_mark_eV": -4.2, "upper_mark_eV": -0.2}, "Sb 5s": {"electrons_per_atom": 1.5, "centre_eV": -9.27, "lower_mark_eV": -9.5, "upper_mark_eV": -9.0}, "Sb 5p": {"electrons_per_atom": 3.7, "centre_eV": -2.44, "lower_mark_eV": -3.4, "upper_mark_eV": -1.9}, "Te 5s": {"electrons_per_atom": 1.6, "centre_eV": -12.14, "lower_mark_eV": -12.3, "upper_mark_eV": -12.0}, "Te 5p": {"electrons_per_atom": 4.4, "centre_eV": -3.9, "lower_mark_eV": -4.6, "upper_mark_eV": -2.9}}, "states_at_the_fermi_level_per_eV_per_atom": 0.45, "mean_states_per_eV_per_atom_in_ranges_from_the_fermi_level": {"−1.5 to 0 eV": 0.17, "−0.3 to 0 eV": 0.37, "0 to 0.3 eV": 0.54, "0 to 1.5 eV": 2.06}, "shares_at_the_fermi_level_percent": {"La 5d": 72, "La 4f": 14, "Sb 5p": 5, "Te 5p": 3, "the rest": 5}, "states_at_the_fermi_level_per_eV_per_atom_of_its_element": {"La 5d": 0.65, "La 4f": 0.13, "Sb 5s": 0.003, "Sb 5p": 0.089, "Te 5s": 0.003, "Te 5p": 0.058}}, "ground_state": {"method": "r²SCAN+rVV10", "program": "our DFT code", "energy_above_hull_meV_per_atom": 0, "magnetic_order": "none"}, "notes_on_the_results": {"notes": ["Part of La 5d lies far down, among the s bands, which pull its lower mark down to −7.8 eV, and can pull its centre too, which comes out at −2.91 eV, so neither is given as a value.", "Within 1.5 eV of the Fermi level the density of states, per eV and atom and averaged over about 0.1 eV, is highest (10.11) at the upper end of that range. Unaveraged, it is under 0.002, as in a gap or a very light band, from about −1.44 to −1.19 eV."]}, "run_times": {"this_property": ["Our DFT code, r²SCAN+rVV10 single point with density of states (8 atoms, 192 k-points, 980-point k-mesh for the density of states): 44 s on 16 vCPUs (Intel Xeon)."]}}